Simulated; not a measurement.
{"formula": "TiSnO4", "space_group": "I-4m2", "property": "orbital make-up of the electronic states", "method": {"name": "r²SCAN, with Löwdin's projections of the states", "program": "our DFT code", "known_error": "In our tests on 61 crystals, our DFT code and VASP agreed within 0.05 eV on a centre and 1 point on a share nine times in ten, but another choice of orbitals often changes a share by 10 to 60% of itself, and typically moves a centre by 0.1 eV, or by 0.3 for an early metal's d and 0.7 for a metal's p."}, "notes": ["Our DFT code projects the states on free atoms' orbitals, made orthogonal by Löwdin's method, and our own script averages over energy, so counts and shares are approximate.", "A shell's centre is the mean energy of the middle 80% of its filled states, over all its element's atoms, and its marks are the means around their 10% and 90% points. Its count includes its share of the bonds, so a formally empty shell has one too.", "What a shell has below the lowest energy that is counted, as in the 2s bands of N, O and F, is left out, so its count can be short.", "Energies are from the valence-band top, and states are counted down to −12 eV, or −17 for Sn 5s. A shell may have gaps between its marks, so its centre is a mean and needn't be a level. Weight in a distant band can pull a mark far out, and the centre too.", "The shares of the highest filled and the lowest empty state are means over any states that are degenerate with them. Those within 0.3 eV can differ, since a flatter band nearby can outweigh that state.", "The rest of the states lies in shells that aren't named, such as most elements' outer s, or in no orbital, as between the atoms. Most metals' empty p shells aren't projected on, so their neighbours' counts and shares take in part of that weight.", "These states are calculated without spin–orbit coupling, which would split Sn 5p.", "The remaining notes are on the crystal's structure and ground state.", "The gap in r²SCAN is typically 20 to 30% too narrow, by our tests."], "structure": {"cell": {"a": 3.853, "c": 10.197}, "sites": [["Ti", "2a", 0, 0, 0], ["Sn", "2c", 0, 0.5, 0.25], ["O", "4e", 0, 0, 0.1954], ["O", "4f", 0, 0.5, 0.0424]], "relaxed_in": "r²SCAN", "starting_structure": "a calculated one from the Alexandria database"}, "values": {"filled_shells": {"Ti 3d": {"electrons_per_atom": 1.9, "centre_eV": -2.89, "lower_mark_eV": -4.7, "upper_mark_eV": -1.4}, "Sn 5s": {"electrons_per_atom": 0.6, "centre_eV": -6.33, "lower_mark_eV": -7.7, "upper_mark_eV": -2.9}, "Sn 5p": {"electrons_per_atom": 0.8, "centre_eV": -3.92, "lower_mark_eV": -5.5, "upper_mark_eV": -1.9}, "O 2p": {"electrons_per_atom": 5.0, "centre_eV": -2.29, "lower_mark_eV": -4.9, "upper_mark_eV": -0.6}}, "shares_within_0.3_eV_of_the_valence_band_top_percent": {"O 2p": 98, "Sn 5p": 1, "the rest": 1}, "shares_within_0.3_eV_of_the_conduction_band_bottom_percent": {"Ti 3d": 95, "O 2p": 4}, "shares_of_the_highest_filled_state_percent": {"O 2p": 98, "Sn 5p": 1, "the rest": 1}, "shares_of_the_lowest_empty_state_percent": {"Ti 3d": 100}}, "ground_state": {"method": "r²SCAN", "program": "our DFT code", "energy_above_hull_meV_per_atom": 82, "magnetic_order": "none"}, "notes_on_the_results": {"notes": ["The remaining notes are on the crystal's structure and ground state.", "Another structure of this formula, one from the Materials Project in space group Cmmm, lies 56 meV per atom below the crystal."]}, "run_times": {"this_property": ["Our DFT code, r²SCAN single point with density of states (6 atoms, 7×7×7 k-mesh, 15×15×15 k-mesh for the density of states): 21 s on 4 vCPUs (AMD EPYC)."]}}